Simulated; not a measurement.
{"formula": "LaSi2P6", "space_group": "Cmc2_1", "property": "point defect", "of": {"defect": "C on P's site", "site": ["P", "4a", 0, 0.1554, 0.7239]}, "method": {"name": "r²SCAN supercell at one k-point, searched from several starting structures in PBEsol, corrected for its size, and set against HSE06's band edges", "program": "VASP 6.6.1, with our DFT code for the band edges and the permittivity, and pydefect 0.10.1 for the correction", "known_error": "Twenty-four acceptors' levels were 0.26 eV from measured ones on average, and mostly too deep; formation energies were 0.5 eV off for Schottky and Frenkel pairs, nearly all in halides, and a like calculation of neutral oxygen vacancies was 0.8 eV off."}, "notes": ["Charges from +1 to −1 were calculated, in a supercell of 72 atoms whose images lie 10.2 Å apart. There, at one mean-value k-point, away from Γ, VASP relaxed eleven defect structures with PBEsol, and then, with r²SCAN, the best at each charge that the defect held. A relaxation stops, often at its first step in the second functional, once it is predicted to gain under 4 meV more in the first or 8 meV in the second, and that gain is counted. One that runs out of steps may have up to 50 meV left. The size correction (after Kumagai and Oba) uses a static permittivity of 13.4 to 15.2 by axis. Of three sites it is on the one that is lowest at a charge of −1, by 0.13 and 1.07 eV in PBEsol. Its other charges were started only there, and on another site its levels may differ. Of the 16 sites that P has, only three were calculated."], "caution": "Some of these results are doubtful; see the notes after them.", "structure": {"cell": {"a": 10.183, "b": 28.373, "c": 10.474}, "sites": [["La", "4a", 0, 0.0413, 0], ["La", "4a", 0, 0.234, 0.4611], ["La", "4a", 0, 0.31, 0.9804], ["La", "4a", 0, 0.4187, 0.575], ["Si", "8b", 0.1608, 0.0807, 0.3981], ["Si", "8b", 0.1707, 0.4336, 0.2164], ["Si", "8b", 0.1712, 0.1785, 0.1899], ["Si", "8b", 0.1772, 0.1649, 0.8569], ["P", "4a", 0, 0.0429, 0.2981], ["P", "4a", 0, 0.0774, 0.7182], ["P", "4a", 0, 0.1554, 0.7239], ["P", "4a", 0, 0.2267, 0.1732], ["P", "4a", 0, 0.3173, 0.6979], ["P", "4a", 0, 0.3455, 0.3666], ["P", "4a", 0, 0.4257, 0.9362], ["P", "4a", 0, 0.4683, 0.113], ["P", "8b", 0.1537, 0.0478, 0.5964], ["P", "8b", 0.1553, 0.3547, 0.223], ["P", "8b", 0.1604, 0.458, 0.8238], ["P", "8b", 0.1653, 0.2669, 0.6898], ["P", "8b", 0.1995, 0.4707, 0.4014], ["P", "8b", 0.2035, 0.156, 0.3953], ["P", "8b", 0.2053, 0.1233, 0.0386], ["P", "8b", 0.2063, 0.2415, 0.8851]], "relaxed_in": "r²SCAN", "starting_structure": "a calculated one from the Materials Project"}, "values": {"host_band_gap_eV": 1.46, "stable_charges": [0, -1], "transition_levels": [{"charges": "0/-1", "above_valence_band_eV": 0.43, "below_conduction_band_eV": 1.03}], "formation_energy_with_fermi_level_at_valence_band_top_eV": {"+1": 2.18, "0": 2.03, "-1": 2.46}, "formation_energy_with_fermi_level_in_mid_gap_eV": 1.73, "growth_for_these_energies": {"favours_the_defect": "most", "chemical_potentials_from_elements_at_0_K_eV": {"C": -0.17, "P": -0.11}, "in_equilibrium_with": ["solid LaP₅ from the Materials Project", "solid LaSiP₃ from the Materials Project", "solid SiC from the Materials Project"]}, "unpaired_electrons": {"0": 1, "-1": 0}, "capture_of_a_carrier": {"charge_before": 0, "captures": "electron", "zero_phonon_line_eV": 1.03, "relaxation_energy_eV": 0.26, "mean_phonon_energy_meV": 44, "huang_rhys_factor": 5.9, "classical_barrier_to_nonradiative_capture_eV": 0.57, "emission_peak_if_radiative_eV": 0.77, "emission_width_at_300_K_eV": 0.3}}, "ground_state": {"method": "r²SCAN", "program": "our DFT code", "energy_above_hull_meV_per_atom": 0, "magnetic_order": "none"}, "notes_on_the_results": {"notes": ["Aligned by the mean electrostatic potential, HSE06's valence-band top lies 0.22 eV below r²SCAN's, and its conduction-band bottom 0.13 eV above r²SCAN's, whose gap is 1.10 eV with the supercell's settings. Unless it is said below, a deep level stays put while those edges move, so its depth changes by that edge's shift.", "No positive state was found to be stable in the gap (though the crossing (+1/0) lies only 0.16 eV inside the valence band).", "At a charge of −1, it has 1 P at 1.77 Å and 2 Si at 1.86 Å, where P had 1 P at 2.21 Å and 2 Si at 2.30 Å, and lies 0.7 Å off the site. At a charge of 0, with one unpaired electron and 49% of the atoms' spin on one C, it has 1 P at 1.77 Å and 2 Si at 1.90 Å, where P had 1 P at 2.21 Å and 2 Si at 2.30 Å, and lies 0.8 Å off the site.", "At a charge of 0 the defect can capture an electron from the conduction-band bottom, which frees 1.03 eV. The atoms then move, by 1.9 amu^½ Å in mass-weighted distance, and give 0.26 eV to phonons, so the emission peaks at 0.77 eV. Of that relaxation, 0.04 eV is the correction for the cell's size, mostly for the ions' polarisation beyond it. The motion and its forces are only those within the cell. By the forces that set off that motion, the phonons' mean energy is 44 meV, and so the Huang–Rhys factor is 5.9. That makes the band 0.25 eV wide at half its height in the cold, and 0.30 eV at 300 K. The two states' parabolas cross 0.57 eV up, which is the classical barrier to capture without light. Any error in HSE06's gap passes into these energies. Stiff modes rule the phonons' mean energy, so the Huang–Rhys factor is a lower bound. In our tests in GaN, this method's emission peaks were 0.15 to 0.9 eV too low.", "Much of the conduction-band bottom lies on La, whose 4f levels r²SCAN misplaces, so the defect's levels are less sure than usual.", "At a charge of +1, where it isn't stable, the last carriers may be the band's own, which only so small a cell holds near the defect. Only the nearest neighbours are listed, so longer bonds may be left out.", "The remaining notes are on the crystal's structure and ground state.", "At its size, the gap in r²SCAN is typically 20 to 40% too narrow, by our tests, and can be under half the real one."]}, "run_times": {"this_property": ["Our DFT code, r²SCAN single point (72 atoms, 15 k-points): 26 s on 16 vCPUs (AMD EPYC).", "Our DFT code, HSE06 single point with band energies (72 atoms, 6 k-points, bands at 3 k-points): 45 min on 32 vCPUs (AMD EPYC).", "Our DFT code, r²SCAN single point with band energies (72 atoms, 15 k-points, bands at 4 k-points): 34 s on 16 vCPUs (AMD EPYC).", "Our DFT code, r²SCAN DFPT Γ-point phonons, permittivity and Born charges with their ground state (72 atoms, 3×3×3 k-mesh, further k-points of its own for the field's response): 34 min on 16 vCPUs (AMD EPYC).", "pydefect, finite-size charge corrections, 13 runs: 2 to 3 s each on 4 vCPUs, summing to 28 s.", "Its runs, timed or not, include those on the perfect crystal, and any on an element, but not those behind its hull of competing phases."]}}